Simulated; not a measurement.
{"formula": "Sr3Au2Ge2", "space_group": "C2/m", "property": "optical response and colour of a metal", "method": {"name": "r²SCAN", "program": "dft", "known_error": "In our tests on 21 metals, its reflectance near 633 nm missed the measured one by 4 percentage points in the median, but by 19 to 28 in copper, TiN and AuAl₂, and in an earlier test by 38 in VN."}, "notes": ["The spectrum is that of independent particles, without local fields or spin–orbit coupling. The free electrons' damping isn't calculated, but taken as 0.1 eV. The transitions between bands are smeared by 0.1 eV, and their lifetimes, which would smooth peaks and dips, are left out.", "A reflectance is a flat surface's at normal incidence, and the colour is that of its mirror reflection in daylight. They and ε are means over polarisations. The film is free-standing and has that mean ε, and the sunlight is AM1.5G. The sphere is far smaller than the wavelength, and a value for a range is a mean over photon energy. The dip is the lowest clear local minimum from 390 to 750 nm, and its place is only rough.", "r²SCAN puts the filled d bands of Au too high, so any transitions from them begin too low, in a true metal by some tenths of an eV.", "The lowest plasmon is taken as the first energy at which ε₁ rises through zero with an ε₂ under 2, or under 5 if that zero is sharp. The strongest peak of energy loss can lie far higher. Over 8 eV ε₁ often grazes zero, so the plasmon can be many eV wide, and another zero could have counted. Its energy hasn't been tested against measurement."], "values": {"unscreened_plasma_energy_of_free_electrons_eV": 2.83, "least_unscreened_plasma_energy_over_polarisations_eV": 1.64, "polarisation_of_plasmon_and_onset": "in the direction in which the crystal conducts best", "lowest_plasmon_eV": 11.24, "interband_onset_eV": null, "reflectance_percent": {"450 nm": 48, "550 nm": 46, "633 nm": 39, "650 nm": 38}, "permittivity_at_633_nm": {"ε1": 6.2, "ε2": 12}, "dip_in_reflectance": {"wavelength_nm": 710, "reflectance_percent": 36}, "interband_ε2": {"0.5 eV": 21, "0.75 eV": 22, "1 eV": 19, "1.25 eV": 14, "1.5 eV": 9.9, "2 eV": 12, "3 eV": 8.5, "5 eV": 5.7}, "colour_CIELAB": {"L*": 73, "a*": -4, "b*": -3, "C*": 5}, "sunlight_absorbed_by_an_opaque_piece_percent": 54, "daylight_through_a_10_nm_film_percent": 32, "width_of_hyperbolic_range_eV": 0.0, "absorption_of_a_small_sphere_in_water_um2_per_um3": {"400 to 700 nm": 19, "700 to 1350 nm": 9.5}, "mean_interband_ε2_from_800_to_2500_nm": 17}, "structure": {"cell": {"a": 11.362, "b": 4.689, "c": 7.79, "beta": 109.88}, "sites": [["Sr", "2a", 0, 0, 0], ["Sr", "4i", 0.1781, 0, 0.6437], ["Au", "4i", 0.3196, 0, 0.0805], ["Ge", "4i", 0.4676, 0, 0.6417]], "relaxed_in": "r²SCAN", "starting_structure": "a calculated one from the Alexandria database"}, "ground_state": {"method": "r²SCAN", "program": "dft", "energy_above_hull_meV_per_atom": 30, "magnetic_order": "none"}, "notes_on_the_results": {"notes": ["The free electrons' plasma energy is 2.83 eV (3.8 along b, 2.6 nearly perpendicular to the ab plane and 1.6 at 9° from a). The plasmon is given for light polarised in the direction in which the crystal conducts best. That polarisation's ε₁ first rises through zero at 1.56 eV, but with an ε₂ of 4.8 that is too damped to count as a plasmon. With such a loss a zero counts only if its width is under a fifth of its energy, and this one's width is 0.65 eV. The lowest zero that is sharp, or has little loss, is the plasmon at 11.24 eV.", "Up to 8 eV, the mean ε₂ of the transitions between bands has a local peak of 15 at 2.2 eV. For light polarised in the direction in which the crystal conducts best, the ε₂ of the transitions between bands is already over 1 at 0.3 eV, the lowest energy that is looked at, so no onset is given. A clear window, in which it stays under 1 just above the plasmon, is looked for only where the plasmon lies under 5 eV.", "At 633 nm, by axis, ε is 2.0 + 18i at 37° from c, 6.3 + 5.5i along b and 10 + 12i at 17° from a. Depending on the polarisation, the reflectance runs from 27 to 50%, a contrast of 24 points by the unrounded values.", "Between 0.5 and 5 eV, a small sphere of it in water absorbs with its most prominent peak at 1.49 eV, where its cross-section for each volume is 14 μm² per μm³ and ε is −1.1 + 5.2i for the polarisation that absorbs most. By 5 eV that cross-section has risen further, to 65. The sphere's plasmon needs ε₁ near −3.5 and a small ε₂.", "From 3.23 eV to 5.61 eV, ε₁ is negative for one polarisation and positive for another, and that is the widest of several such stretches. But to count as hyperbolic it has to be larger in size than ε₂ in both, and no such range is 0.05 eV wide. Within that stretch it comes nearest at 4.04 eV, where ε is −1.9 + 6.5i at 54° from c and 1.5 + 3.7i at 35° from a."]}, "run_times": {"this_property": ["r²SCAN single point with independent-particle optics (7 atoms, 288 k-points, 118 bands, k·p interpolation between the k-points): 98 s on 4 vCPUs (AMD EPYC)."]}}